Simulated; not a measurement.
{"formula": "BaAgInBi2", "space_group": "I-4m2", "property": "band gap", "method": {"name": "HSE06, without phonons or spin–orbit coupling, but for the values that name the coupling", "program": "dft", "known_error": "In our tests HSE06 closed several narrow gaps, of up to 0.3 eV, and an optical one of 0.75 eV. A zero can also be false where the real crystal has a lower symmetry."}, "values": {"band_gap_eV": 0.0, "band_gap_with_spin_orbit_eV": 0.0}, "structure": {"cell": {"a": 4.62, "c": 14.67}, "sites": [["Ba", "2a", 0, 0, 0], ["Ag", "2c", 0, 0.5, 0.25], ["In", "2d", 0, 0.5, 0.75], ["Bi", "4e", 0, 0, 0.3808]], "relaxed_in": "r²SCAN+rVV10", "starting_structure": "a calculated one from the Alexandria database"}, "ground_state": {"method": "r²SCAN+rVV10", "program": "dft", "energy_above_hull_meV_per_atom": 65, "band_gap_eV": 0.0, "band_gap_with_spin_orbit_eV": 0.0, "magnetic_order": "none"}, "notes_on_the_results": {"notes": ["The valence and conduction bands overlap, by at least 0.45 eV.", "When HSE06 is made self-consistent with spin–orbit coupling, any gap is still under 0.05 eV.", "The remaining notes are on the crystal's structure and ground state.", "Spin–orbit coupling takes the ground state's density of states at the Fermi level from 0.09 to 0.15 per eV per atom."]}, "run_times": {"this_property": ["HSE06 single point with band energies (5 atoms, 147 k-points, bands at 8 k-points): 24 s on 16 vCPUs (AMD EPYC).", "HSE06+SOC single point with band energies (5 atoms, 147 k-points, bands at 3 k-points): 3.5 min on 16 vCPUs (AMD EPYC).", "Together these used 63 vCPU-minutes."]}}